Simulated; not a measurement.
{"formula": "NbCoZn2", "space_group": "F-43m", "property": "magnetic moments under pressure", "method": {"name": "r²SCAN, from cells of slightly less and more volume with the shape and atoms relaxed, at 0 K", "program": "dft", "known_error": "In our tests of r²SCAN on three strongly magnetic metals, the net moment's fall with pressure was within 12% of the measured one in two of them, but three times too small in YFe₂, and in 29 crystals whose d ln m/d ln V was 1 or more, another meta-GGA found no magnetic order in half, and typically differed by a factor of two in the rest."}, "notes": ["The remaining notes are on the crystal's structure and ground state.", "r²SCAN puts the magnetic metals Cr, Fe and Co too low in energy beside many of their compounds, so one that has been made can seem unstable, most of all where that element is among its competing phases."], "caution": "The crystal's structure or ground state is in some doubt; see the notes after the results.", "values": {"log_moment_slope_with_log_volume": 4.66, "hydrostatic_bulk_modulus_GPa": 151}, "structure": {"cell": {"a": 6.021}, "sites": [["Nb", "4a", 0, 0, 0], ["Co", "4c", 0.25, 0.25, 0.25], ["Zn", "4b", 0.5, 0.5, 0.5], ["Zn", "4d", 0.75, 0.75, 0.75]], "relaxed_in": "r²SCAN", "starting_structure": "a calculated one from the Open Quantum Materials Database"}, "ground_state": {"method": "r²SCAN", "program": "dft", "energy_above_hull_meV_per_atom": 130, "magnetic_order": "antiferromagnetic"}, "notes_on_the_results": {"notes": ["With 2% less and more volume (steps of 0.02 in ln V), and the shape and atoms relaxed, in the same magnetic order, the pressure changes by +3.18 and −2.84 GPa, which is a bulk modulus of 151 GPa.", "The integral of the spin density's size, which is 0.34 μB per atom, changes by −9.30% when squeezed and by +9.35% when stretched, so d ln m/d ln V is 4.66.", "The remaining notes are on the crystal's structure and ground state.", "Only some starts reach its moments, and DFT often gives such a metal moments that the real one lacks, so this one's may not be real.", "In its magnetic order, a distortion strains the crystal by up to 0.3%, which is averaged out in the structure that is given."]}, "run_times": {"this_property": ["r²SCAN relaxation in a fixed cell, 5 runs (8 atoms, 864 k-points, spin-polarised): from 22 s (2 steps) to 33 s (4 steps) on 16 vCPUs (Intel Xeon), summing to 2.1 min."]}}